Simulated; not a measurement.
{"property": "XPS core-level shifts at a defect", "host": "anatase TiO₂", "formula": "TiO2", "space_group": "I4_1/amd", "defect": "Al on a site of Ti next to F on a site of O", "symbol": "Al_Ti–F_O(0)", "charge": 0, "series": ["Core-level shifts of F in anatase TiO₂", "Core-level shifts of Al in anatase TiO₂", "Core-level shifts of the host's atoms around a guest on a site of Ti next to F on a site of O in anatase TiO₂"], "method": "Every value is calculated by DFT, and not measured, in the plane-wave PAW program VASP 6.6.1. The cell has 162 sites, on a lattice from r²SCAN in our DFT code, with one mean-value k-point, a cutoff of 410 eV and the PAW files Al_GW, F, O and Ti_sv. The start is the lowest state of this charge in an earlier search of many sites, shapes and spins, in r²SCAN and HSE06. Its relaxation is in the meta-GGA r²SCAN, as a closed shell. That state's bonds, charges and core levels are used to choose at most three atoms, within 5.5 Å of the defect. On that structure, r²SCAN, the screened hybrid HSE06 and the GGA PBEsol give each one's binding energy as the difference of two total energies (ΔSCF), without and with a whole core hole. Its electron leaves the cell, the valence electrons relax, and the atoms and the other core electrons are held. The hole has no spin, and there is no spin–orbit coupling. Such an energy holds a constant of the PAW file, so only its shift is given, from a reference in the same supercell. Our own code aligns each cell with the perfect one by its far atoms' core levels, and takes out the potential of a charged defect's images, as Kumagai and Oba's point charges (Phys. Rev. B 89, 195205) in the crystal's calculated static permittivity. Bader charges are from critic2, with the smooth valence density summed in the whole density's basins, so they can differ from all-electron ones. The warm-ups start from neutral atoms' density, which in a charged cell draws a harmless warning from VASP's mixer (BRMIX).", "definitions": "A positive shift is to a higher binding energy. It's that between two peaks of one sample, with one Fermi level, in the limit of few defects. A defect that moves the Fermi level also moves all the peaks together, which isn't counted. A charged defect's own potential is counted, with no screening by free carriers or by a nearby defect of the other sign. The initial-state part is from the Kohn–Sham core level in the ground state, and the screening part is the rest, which is negative where the electrons screen the hole better than at the reference. The final state is the one that an SCF with a closed shell reached, and there are no satellites, widths or intensities. Few atoms lie beside a dilute defect, so a shift doesn't show that its peak could be seen. A small v is a vacancy.", "lab_check": "This method missed its lab check, whose mark was a mean miss of 25%. On 36 shifts of a host's atom with one or two known bonds changed, r²SCAN's mean miss was 0.63 eV, or 56% of the measured shifts' mean size (59% in HSE06 and 52% in PBEsol). Of the 34 that were measured at 0.3 eV or more, it gave 33 the right sign and 1 almost no shift, but it gave the smaller shift of Si–H in silicon the wrong sign. All are lines of O, C, Si, Ge or As, so no metal's line was checked, and none was measured at a lone defect in a bulk crystal. They are of the same bond at a surface, at an interface or in a film, where its strain, screening and charge differ. Our shift was too large in 13 of the 14 where our defect was charged (mostly O–H), and too small in 15 of the 22 where it was neutral. On 6 shifts between two forms of a guest, mostly in heavily doped or implanted samples, r²SCAN's mean miss was 2.55 eV (89%), with every sign right. Most of that miss is from two shifts in SiO₂ between forms of opposite charge, which it made about 2.5 times too large.", "known_error": "In our tests in r²SCAN, a cell about twice as large moved 35 shifts at 16 charged defects by a mean 0.02 eV (1.5% of their mean size) and at most 0.08, and 12 shifts at 6 neutral ones by a mean 0.04 eV (6%) and at most 0.15, at a deep defect in silicon. A cutoff of 600 eV with harder PAW files for the light elements moved 20 shifts by a mean 0.01 eV (0.7%). Like atoms' core levels in the perfect cells differ by up to 0.04 eV, and mostly by under 0.01, so a shift of under 0.1 eV means little. Searching 61 defects again, with three times the random moves, found a lower state at 7 of their 183 stable charges (4%).", "notes": ["In our tests on a few gas molecules, the frozen core of this PAW file for Al put two Al 2p shifts a mean 0.15 eV (12%) off all-electron ΔSCF's in PySCF."], "lines": [{"line": "F 1s", "atom": "F1", "which": "the defect's own F", "neighbours_in_r²SCAN": "1 Al at 1.91 Å, 2 Ti at 2.09 to 2.26 Å and 1 O at 2.42 Å", "Bader_charge_in_r²SCAN_e": -0.83, "against": "the line of F_O(+1) in the same crystal", "shift_eV": {"r²SCAN": -0.01, "HSE06": -0.1, "PBEsol": 0.03}, "agreement_between_methods": "The three methods agree that it's within 0.1 eV of zero. They span 0.13 eV.", "parts_in_r²SCAN_eV": {"initial_state": -0.23, "screening": 0.22}, "alignment_and_images_included_in_r²SCAN_eV": -0.09, "reference_sites_in_r²SCAN": [{"neighbours": "3 Ti at 2.06 to 2.20 Å and 2 O at 2.46 Å", "Bader_charge_e": -0.77}]}, {"line": "Al 2p", "atom": "Al2", "which": "the defect's own Al", "neighbours_in_r²SCAN": "5 O at 1.85 to 1.90 Å and 1 F at 1.91 Å", "Bader_charge_in_r²SCAN_e": 2.53, "against": "the line of Al_Ti(-1) in the same crystal", "shift_eV": {"r²SCAN": 0.24, "HSE06": 0.26, "PBEsol": 0.22}, "agreement_between_methods": "The three methods agree on the sign. They span 0.04 eV, or 17% of their mean size.", "parts_in_r²SCAN_eV": {"initial_state": 0.17, "screening": 0.07}, "alignment_and_images_included_in_r²SCAN_eV": 0.05, "reference_sites_in_r²SCAN": [{"neighbours": "6 O at 1.90 to 1.92 Å", "Bader_charge_e": 2.52}]}, {"line": "Ti 2p", "atom": "Ti8", "which": "the Ti whose bonds the defect changes most, or one of several such, which is on or near a site of its own, 2.1 Å from the nearest part of the defect", "neighbours_in_r²SCAN": "5 O at 1.83 to 1.98 Å and 1 F at 2.09 Å", "Bader_charge_in_r²SCAN_e": 2.32, "against": "the line of Ti in the perfect crystal", "shift_eV": {"r²SCAN": 0.03, "HSE06": 0.03, "PBEsol": 0.01}, "agreement_between_methods": "The three methods agree that it's within 0.1 eV of zero. They span 0.02 eV.", "parts_in_r²SCAN_eV": {"initial_state": -0.02, "screening": 0.05}, "alignment_and_images_included_in_r²SCAN_eV": -0.04, "reference_sites_in_r²SCAN": [{"neighbours": "6 O at 1.93 to 1.99 Å", "Bader_charge_e": 2.33}]}], "structure_in_r²SCAN": {"shape": "One F lies on a 3-fold site of O, with 1 Al at 1.91 Å, 2 Ti at 2.09 to 2.26 Å and 4 O at 2.42 to 2.67 Å. One Al lies on a 6-fold site of Ti, with 5 O at 1.85 to 1.90 Å and 1 F at 1.91 Å. Those two atoms are 1.91 Å apart.", "largest_force_eV_per_Å": 0.03, "triplet_above_the_closed_shell_at_this_structure_and_k_point_eV": 2.89, "nearest_and_most_shifted_atoms": {"columns": "atom, x, y and z (Å from the defect's middle), Bader charge (e), and initial-state shift (eV; Al 2p, F 1s, O 1s and Ti 2p) from its own site in the perfect crystal, or for one of the defect's own atoms from its reference", "rows": ["F1 -0.001 0.949 -0.125 -0.83 -0.23", "Al2 0.001 -0.949 0.125 +2.53 +0.17", "O3 -0.001 -2.756 -0.285 -1.27 -0.26", "O4 1.855 -0.873 0.463 -1.26 -0.31", "O5 -1.854 -0.874 0.465 -1.26 -0.29", "O6 0.000 -0.907 2.020 -1.27 -0.32", "O7 -0.002 -0.819 -1.771 -1.27 -0.21", "Ti8 0.003 3.023 0.129 +2.32 -0.02", "Ti9 -0.002 0.964 -2.390 +2.31 +0.00", "O10 -0.001 2.827 -1.800 -1.17 +0.12", "O11 1.882 2.885 0.507 -1.17 +0.02", "O12 -1.881 2.887 0.508 -1.17 +0.02", "Ti13 -0.002 -2.728 -2.259 +2.33 +0.05", "O14 -0.001 2.931 2.106 -1.17 +0.00", "Ti15 -1.853 -0.876 2.464 +2.33 -0.05", "Ti16 1.853 -0.880 2.466 +2.33 -0.06", "O17 -0.002 4.802 -0.285 -1.15 +0.27", "O18 -0.001 0.982 -4.270 -1.15 +0.22", "Ti19 -0.002 4.777 -2.311 +2.32 +0.17"]}, "references": {"Al_Ti(-1)": "One Al lies on a 6-fold site of Ti, with 6 O at 1.90 to 1.92 Å.", "F_O(+1)": "One F lies on a 3-fold site of O, with 3 Ti at 2.06 to 2.20 Å and 2 O at 2.46 Å."}, "primitive_cell_Å": ["-3.7775 0.0000 0.0000", "0.0000 -3.7775 0.0000", "1.8888 1.8888 4.7904"], "supercell_matrix": [[2, -1, 2], [1, -2, -2], [4, 1, 1]], "nearest_image_Å": 12.8}, "run_times": ["r²SCAN relaxation in VASP, with core levels and a triplet's single point, 3 runs (162 atoms): 660 to 1,402 s each on 16 vCPUs (AMD EPYC, Intel Xeon).", "r²SCAN relaxation of the perfect cell in VASP, with core levels and Bader charges (162 atoms): 393 s on 16 vCPUs (AMD EPYC).", "r²SCAN single point in VASP, and its Bader charges in critic2, 4 runs (162 atoms): 259 to 612 s each on 16 vCPUs (AMD EPYC).", "r²SCAN single points without a core hole and with each, in VASP, from a semilocal warm-up, 5 runs (162 atoms): 442 to 1,010 s each on 16 vCPUs (AMD EPYC, Intel Xeon).", "HSE06 single point without a core hole, in VASP, from a semilocal warm-up, 4 runs (162 atoms): 1,443 to 3,002 s each on 16 vCPUs (AMD EPYC, Intel Xeon).", "HSE06 single point with a core hole, in VASP, from a semilocal warm-up, 7 runs (162 atoms): 1,610 to 4,332 s each on 16 vCPUs (AMD EPYC, Intel Xeon).", "PBEsol single points without a core hole and with each, in VASP, from a semilocal warm-up, 5 runs (162 atoms): 367 to 875 s each on 16 vCPUs (AMD EPYC, Intel Xeon).", "PBEsol single point without a core hole, in VASP, from a semilocal warm-up (162 atoms): 159 s on 16 vCPUs (AMD EPYC)."]}